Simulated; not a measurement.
{"formula": "LiScW2O8", "space_group": "C2/c", "property": "band gap", "method": {"name": "HSE06, without phonons or spin–orbit coupling, but for the values that name the coupling", "program": "dft"}, "notes": ["HSE06's band edges were sought on its k-mesh, at points where the ground state's bands lie at or near their edges, and where its own levels pointed to a narrower gap. So a place that symmetry doesn't fix is usually taken from those bands, and is only rough.", "The change that spin–orbit coupling makes to the gap is from HSE06 made self-consistent with it.", "Coordinates of k are in the reciprocal axes of the conventional cell."], "structure": {"cell": {"a": 9.531, "b": 11.596, "c": 4.923, "beta": 90.86}, "sites": [["Li", "4e", 0, 0.1492, 0.25], ["Sc", "4e", 0, 0.6633, 0.25], ["W", "8f", 0.2422, 0.0907, 0.7461], ["O", "8f", 0.1274, 0.3191, 0.0964], ["O", "8f", 0.1205, 0.1908, 0.6027], ["O", "8f", 0.1431, 0.4438, 0.5653], ["O", "8f", 0.1433, 0.0488, 0.0551]], "relaxed_in": "r²SCAN", "starting_structure": "a calculated one from the Materials Project"}, "values": {"band_gap_eV": 4.91, "gap_type": "indirect", "valence_top_at": "near k = (0.12, 0, −0.3)", "conduction_bottom_at": "near k = (0.7, 0, 0.08)", "least_direct_gap_eV": 4.97, "least_direct_gap_at": "near k = (0.68, 0, 0.06)", "band_gap_with_spin_orbit_eV": 4.89, "least_direct_gap_with_spin_orbit_eV": 4.95}, "ground_state": {"method": "r²SCAN", "program": "dft", "energy_above_hull_meV_per_atom": 0, "band_gap_eV": 3.83, "band_gap_with_spin_orbit_eV": 3.81, "magnetic_order": "none"}, "notes_on_the_results": {"on_the_method": {"known_error": "In our tests on 35 oxides of early transition metals to which it gave over 4 eV, HSE06's gap was always wider than the measured one, mostly an edge of absorption, by 1.0 eV on average."}}, "run_times": {"this_property": ["HSE06 single point with band energies, 2 runs (24 atoms): 13 s (16 k-points, bands at 3 k-points) and 31 s (24 k-points, bands at 7 k-points) on 16 vCPUs.", "HSE06+SOC single point with band energies (24 atoms, 16 k-points, bands at 3 k-points): 2.1 min on 32 vCPUs (Intel Xeon).", "Together these used 80 vCPU-minutes."]}}